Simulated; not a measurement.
{"formula": "RbBi3O4Cl2", "space_group": "Amm2", "property": "electric field gradients and quadrupole couplings", "method": {"name": "r²SCAN", "program": "dft", "known_error": "In our tests on 74 crystals, 83 quadrupole couplings of various elements lay typically 10% from the measured ones, and within 25% four times in five, though small ones can be far off."}, "notes": ["The gradients are for atoms at rest. Vzz is the tensor's principal value of largest size. A coupling is the size of eQVzz/h, for the isotope's tabulated quadrupole moment Q (Stone, IAEA, INDC(NDS)-0833, 2021, and for Bi arXiv:2503.19488). A site's number counts its element's sites in the structure's order. The gradients are calculated with harder PAW data than usual, which can change the gradients at elements other than Bi by about a tenth.", "Spin–orbit coupling is left out, which can move the gradients at and beside Bi. In our tests it moved some heavy elements' by next to nothing, and Bi's in Bi₂Se₃ by over half.", "The remaining notes are on the crystal's structure and ground state.", "With spin–orbit coupling a gap in r²SCAN is usually too narrow, so it needn't be nearer the real one than the gap without."], "caution": "Some of these results are doubtful; see the notes after them.", "values": {"sites": {"Rb": {"Vzz_1e21_V_per_m2": -2.63, "asymmetry": 0.92, "isotope": "87Rb", "quadrupole_coupling_size_MHz": 8.48, "highest_NQR_line_MHz": 4.8}, "Bi1": {"Vzz_1e21_V_per_m2": -23.7, "asymmetry": 0.67, "Vzz_axis": "along c", "isotope": "209Bi", "quadrupole_coupling_size_MHz": 242, "highest_NQR_line_MHz": 38.8}, "Bi2": {"Vzz_1e21_V_per_m2": -49.2, "asymmetry": 0.02, "Vzz_axis": "along c", "isotope": "209Bi", "quadrupole_coupling_size_MHz": 502, "highest_NQR_line_MHz": 83.7}, "Bi3": {"Vzz_1e21_V_per_m2": -20.4, "asymmetry": 0.74, "Vzz_axis": "along c", "isotope": "209Bi", "quadrupole_coupling_size_MHz": 208, "highest_NQR_line_MHz": 33.2}, "O": {"Vzz_1e21_V_per_m2": -7.74, "asymmetry": 0.13, "isotope": "17O", "quadrupole_coupling_size_MHz": 4.79, "highest_NQR_line_MHz": 1.43}, "Cl1": {"Vzz_1e21_V_per_m2": -0.36, "asymmetry": 0.19, "isotope": "35Cl", "quadrupole_coupling_size_MHz": 0.715, "highest_NQR_line_MHz": 0.36}, "Cl2": {"Vzz_1e21_V_per_m2": -0.82, "asymmetry": 0.01, "isotope": "35Cl", "quadrupole_coupling_size_MHz": 1.62, "highest_NQR_line_MHz": 0.812}}}, "structure": {"cell": {"a": 5.587, "b": 5.567, "c": 13.299}, "sites": [["Rb", "2a", 0, 0, 0], ["Bi", "2a", 0, 0, 0.2743], ["Bi", "2b", 0.5, 0, 0.4384], ["Bi", "2b", 0.5, 0, 0.7716], ["O", "8f", 0.2618, 0.2386, 0.3546], ["Cl", "2a", 0, 0, 0.6397], ["Cl", "2b", 0.5, 0, 0.1258]], "relaxed_in": "r²SCAN", "starting_structure": "a calculated one, made by putting other elements into a structure from the Materials Project or the Crystallography Open Database and relaxing it with the learned potential PET-OMat"}, "ground_state": {"method": "r²SCAN", "program": "dft", "energy_above_hull_meV_per_atom": 17, "magnetic_order": "none"}, "notes_on_the_results": {"notes": ["By Löwdin's projections, Bi1's p orbital along the axis of Vzz holds 0.66 electrons, and the two across it 0.53 each on average; Bi2's p orbital along the axis of Vzz holds 0.76 electrons, and the two across it 0.52 each on average; Bi3's p orbital along the axis of Vzz holds 0.64 electrons, and the two across it 0.53 each on average. These counts move charge from anions to cations, so they compare only between sites with like neighbours, and to about 0.03 electron. In our tests such counts followed large changes of a gradient, but not always those of about 10%.", "Where the asymmetry is near 1, Vzz's sign and axis say little.", "The remaining notes are on the crystal's structure and ground state.", "Without spin–orbit coupling, a wide gap in r²SCAN of an oxide of Bi is typically within about 10% of the measured edge of absorption."]}, "run_times": {"this_property": ["r²SCAN single point with electric field gradients (10 atoms, 200 k-points, 800 eV cutoff): 50 s on 4 vCPUs (Intel Xeon).", "r²SCAN single point (10 atoms, 200 k-points): 24 s on 4 vCPUs (AMD EPYC).", "Together these used 4.9 vCPU-minutes."]}}